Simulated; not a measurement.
{"formula": "Mg5Pd4Sn", "space_group": "P4/mmm", "property": "electric field gradients and quadrupole couplings", "method": {"name": "r²SCAN", "program": "dft", "known_error": "In our tests on 74 crystals, 83 quadrupole couplings of various elements lay typically 10% from the measured ones, and within 25% four times in five, though small ones can be far off."}, "notes": ["Spin–orbit coupling is left out, which can move the gradients at and beside Sn. In our tests it moved some heavy elements' by next to nothing, and Bi's in Bi₂Se₃ by over half."], "caution": "Some of these results are doubtful; see the notes after them.", "structure": {"cell": {"a": 3.127, "c": 17.622}, "sites": [["Mg", "1a", 0, 0, 0], ["Mg", "2g", 0, 0, 0.1819], ["Mg", "2g", 0, 0, 0.3646], ["Pd", "2h", 0.5, 0.5, 0.0902], ["Pd", "2h", 0.5, 0.5, 0.2739], ["Sn", "1d", 0.5, 0.5, 0.5]], "relaxed_in": "r²SCAN", "starting_structure": "a calculated one from the Alexandria database"}, "values": {"sites": null}, "ground_state": {"method": "r²SCAN", "program": "dft", "energy_above_hull_meV_per_atom": 23, "magnetic_order": "none"}, "notes_on_the_results": {"notes": ["The gradients are for atoms at rest. Vzz is the tensor's principal value of largest size, in 10²¹ V/m², and η its asymmetry. C_Q is the size of eQVzz/h, for ²⁵Mg, which has spin 5/2 and Q = +199 mb (Stone, IAEA, INDC(NDS)-0833, 2021). A site's number counts its element's sites in the structure's order. None is given as a value, since a gradient at Mg didn't settle.", "The gradient at Mg1 didn't settle, since its Vzz of about −0.08 changes by 0.04 on a coarser mesh of k-points.", "The gradient at Mg2 didn't settle, since its Vzz of about −0.18 changes by 0.05 on a coarser mesh of k-points.", "At Mg3, Vzz = +0.189 along c and η = 0, so ²⁵Mg has C_Q = 0.911 MHz and its highest NQR line at 0.273 MHz. A coarser mesh of k-points changes it by 21%.", "Vzz at other sites: Pd1 +0.83, Pd2 +1.97, Sn −6.60.", "At another element's site that isn't called unsure, a coarser mesh of k-points may change the gradient by up to a quarter, or by 0.04 × 10²¹ V/m² where it is small."]}, "run_times": {"this_property": ["r²SCAN single point with electric field gradients, 2 runs (10 atoms): 8 s (1,200 k-points) and 20 s (2,352 k-points) on 16 vCPUs (AMD EPYC)."]}}